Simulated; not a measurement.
{"formula": "Ca3Mn2V3O12", "space_group": "Ia-3d", "property": "orbital make-up of the electronic states", "method": {"name": "r²SCAN+U (U = 1.7 eV on Mn and 1 eV on V), with Löwdin's projections of the states", "program": "our DFT code", "known_error": "In our tests on eleven compounds of Cr to Ni, VASP's U, which acts on other orbitals than our DFT code's, gave the d states 1 to 9 points more of the valence edge, in one made the lowest empty state another band's, and moved the d states' centre up by up to 0.4 eV and the anion's p down by up to 0.6 in the five where those were compared, while another choice of orbitals often changes a share by 10 to 60% of itself."}, "notes": ["Our DFT code projects the states on free atoms' orbitals, made orthogonal by Löwdin's method, and our own script averages over energy, so counts and shares are approximate.", "A shell's centre is the mean energy of the middle 80% of its filled states, over all its element's atoms, and its marks are the means around their 10% and 90% points. Its count includes its share of the bonds, so a formally empty shell has one too.", "What a shell has below the lowest energy that is counted, as in the 2s bands of N, O and F, is left out, so its count can be short.", "Energies are from the Fermi level, and states are counted down to −12 eV. A shell may have gaps between its marks, so its centre is a mean and needn't be a level. Weight in a distant band can pull a mark far out, and the centre too.", "The U lowers the filled states of the shell that it acts on and raises the empty ones, so these figures depend on its size.", "Densities of states are of both spins, and are converged to about 5%, except beside narrow peaks and in dips. Those at the Fermi level are averaged over about 0.1 eV, so beside a steep edge they take in its tail.", "The rest of the states lies in shells that aren't named, such as most elements' outer s, or in no orbital, as between the atoms. Most metals' empty p shells aren't projected on, so their neighbours' counts and shares take in part of that weight.", "The empty d shell of Ca is projected on for the shares, and not for the counts.", "The d shell of Ca is wide enough to take in part of the neighbours' states, so its weight at the Fermi level can be too high.", "The remaining notes are on the crystal's structure and ground state.", "r²SCAN+U can choose the wrong magnetic order, or give one to a crystal that really has none."], "caution": "The crystal's structure or ground state is in some doubt; see the notes after the results.", "values": {"filled_shells": {"Mn 3d": {"electrons_per_atom": 5.1, "centre_eV": -4.17, "lower_mark_eV": -6.8, "upper_mark_eV": -1.9}, "V 3d": {"electrons_per_atom": 3.0, "centre_eV": -5.79, "lower_mark_eV": -7.0, "upper_mark_eV": -1.9}, "O 2p": {"electrons_per_atom": 5.0, "centre_eV": -5.31, "lower_mark_eV": -6.9, "upper_mark_eV": -3.7}}, "states_at_the_fermi_level_per_eV_per_atom": 0.3, "mean_states_per_eV_per_atom_in_ranges_from_the_fermi_level": {"−1.5 to 0 eV": 0.035, "−0.3 to 0 eV": 0.16, "0 to 0.3 eV": 0.31, "0 to 1.5 eV": 0.34}, "shares_at_the_fermi_level_percent": {"V 3d": 64, "O 2p": 28, "Mn 3d": 2, "Ca 3d": 1, "the rest": 4}, "states_at_the_fermi_level_per_eV_per_atom_of_its_element": {"Ca 3d": 0.026, "Mn 3d": 0.071, "V 3d": 1.27, "O 2p": 0.14}}, "structure": {"cell": {"a": 12.525}, "sites": [["Ca", "24c", 0.125, 0, 0.25], ["Mn", "16a", 0, 0, 0], ["V", "24d", 0.375, 0, 0.25], ["O", "96h", 0.0359, 0.0549, 0.6574]], "relaxed_in": "r²SCAN+U (U = 1.7 eV on Mn and 1 eV on V)", "starting_structure": "a guess, made by putting other elements into another crystal's structure, and relaxing or resizing it with learned potentials"}, "ground_state": {"method": "r²SCAN+U", "program": "our DFT code", "energy_above_hull_meV_per_atom": 0, "magnetic_order": "ferromagnetic", "kind_of_order_is_decided_in_this_method": false}, "notes_on_the_results": {"notes": ["Within 1.5 eV of the Fermi level the density of states, per eV and atom and averaged over about 0.1 eV, is highest (0.61) at the upper end of that range. Unaveraged, it is under 0.002, as in a gap or a very light band, from about −1.37 to −0.22 eV.", "The remaining notes are on the crystal's structure and ground state.", "The magnetic order is undecided, since a search that included doubled cells couldn't be completed, and an order in one may lie lower.", "The V ions lie on a symmetry axis and, by a rough count from the net moment, may have their d level partly filled. Uniform strains that split it led to no clearly lower state, but no run started from a Jahn–Teller distortion that alternates from ion to ion. So r²SCAN+U could have missed a gap that needs such a distortion, or an order of the orbitals or charges.", "The electrons with a U may settle in several states, and this is the lowest that a search found in this cell.", "The ground state's Fermi level lies about 0.2 eV above a gap of about 1.2 eV, with 4 electrons between them for every 80 atoms.", "The crystal comes out as a metal with its U, which suits insulators: a U favours moments, and an order of charges or orbitals that would open a gap can be missed."]}, "run_times": {"this_property": ["Our DFT code, r²SCAN+U single point with density of states, 2 runs (80 atoms, 4×4×4 k-mesh, 8×8×8 k-mesh for the density of states, spin-polarised): 11 to 22 min each on 16 vCPUs (Intel Xeon).", "Of these, the runs added for the analysis of the shells (methods run: r²SCAN+U) used 2.9 vCPU-hours.", "Of these, the runs added for the analysis of the Fermi level (methods run: r²SCAN+U) used 5.9 vCPU-hours.", "A calculation may also rest on runs that weren't added for it."]}}